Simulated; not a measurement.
{"material": "amorphous SiO₂/largely crystalline HfO₂ with an oxide layer of 75% Zr and 25% Nd", "family": "dipole layers between amorphous silica and largely crystalline hafnia", "design": {"dopant": "Zr", "codopant": "Nd", "share": 25}, "added_cations_1e14_per_cm2": {"Nd": 1.81, "Zr": 5.44}, "method": "Learned potentials made this structure. NEP89 quenched the two films, and PET-MAD relaxed them, and then, with every mass set to 25 u, melted the middle of the stack at 5000 K, held it at 3200 K for 4.5 ps, cooled it to 1400 K in 9 ps and then to 100 K, and relaxed it. r²SCAN in our DFT code at 500 eV (PAW, Γ point, dipole correction) then relaxed it for up to 12 steps, towards 0.12 eV/Å. Atoms tagged 0 stayed where the potentials put them, and those tagged 2 moved as one body. The undoped stacks' and crystalline oxides' values were calculated beforehand in our DFT code, with the same PAW files. A threshold shift is the vacuum step of a blank, which is the same stack with a layer of HfO₂, less this stack's. The learned potential is poor for open 4f shells, so it melted La in place of Nd, and only the DFT relaxation tells the two apart. There Nd is trivalent, with its 4f electrons held in the core, so their levels are left out of the gap.", "check_against_measurements": "This method missed its check: for six elements, differences between mean shifts were 0.32 V off, where 0.25 was allowed and predicting no change gives 0.44. That supports a large change's direction, and not its size. The other quantities are unchecked. No measured shift was compared for Nd. No measured shift was compared for Zr.", "limits": "There is no silicon channel, gate metal or fixed charge, and the layer was put at the interface by hand. The potentials have no explicit long-range electrostatics. PET-MAD's energies favour large dipoles more than r²SCAN's do, so it probably exaggerates differences between layers. The slab's free faces can set its gap. The melt's height is fixed by an assumed volume for each oxide, which the added thickness mostly repeats.", "note": "This is one small glass. Its step scatters from glass to glass by 0.6 to 1.2 V, depending on the layer, so only the mean of many is a prediction. A state's shares are as our DFT code divides it among the atoms, and another division would give other shares.", "caution": "Some of these results are doubtful; see the notes after them.", "zero_of_the_shifts": "The blank only adds HfO₂ to HfO₂, which should shift nothing, yet its vacuum step lies 0.26 ± 0.05 V from that of the stack with no layer, for an unknown cause. So the zero of these shifts is unsure by about that much, and those from the blank were mostly more negative than the measured ones. This layer's mean shift is negative from the blank and positive from the stack with no layer, so the calculation doesn't show which way it moves a threshold.", "threshold_shift_of_all_cells_V": {"mean": -0.208, "standard_error": 0.073, "cells": 128, "mean_from_the_stack_with_no_layer": 0.056}, "r2SCAN": {"vacuum_step_hafnia_less_silica_eV": -2.042, "slab_gap_eV": 3.863, "highest_filled_state_shares": {"O": 0.96, "Si": 0.03, "Hf": 0.0, "Zr": 0.0, "Nd": 0.0}, "lowest_empty_state_shares": {"O": 0.4, "Si": 0.0, "Hf": 0.57, "Zr": 0.03, "Nd": 0.0}, "threshold_shift_V": 0.747, "largest_force_left_eV_per_angstrom": 0.079, "dopants": {"Nd": {"effective_coordination_number": 4.85, "oxygen_bond_angstrom": 2.34, "share_of_its_oxygens_on_Si": 0.64, "share_of_its_oxygens_on_Hf": 0.27}, "Zr": {"effective_coordination_number": 5.37, "oxygen_bond_angstrom": 2.091, "share_of_its_oxygens_on_Si": 0.23, "share_of_its_oxygens_on_Hf": 0.69}}, "Si_O_Si_bridges": 44, "oxygens_on_one_Si": 9, "O_O_bonds": 0}, "structure_from_the_learned_potentials": {"cell_angstrom": [10.5, 10.5, 29.0], "elements": "O O Si O O O O Si O O O Si O O O Si O Si Si O O O O O O O Si O Si Si O O O Si O O Si O Si O Si O O O O Si O O Si O Si O O O O Si O O Si O O Si Si O O Si Si O Si Si O O O O Hf O O O O O O O O O Hf Hf O Hf Hf O O Hf O Hf O O O Hf O Hf Hf O O O O O O Hf Hf O O O Hf Hf O O Hf O Hf O O Hf O O O Hf O O O O Hf Hf O Hf O O O Hf O O O O Hf Hf Zr O O Zr Nd O O Zr O Zr Zr O O O O O Zr O Nd O O O O", "tags": "10001001100001100100101100100110101011111001100111110011100001001111001122121112221222121112211211212121222122111212121122221221111222112111212111111111111111111111111", "positions_angstrom": [[6.397, 9.001, 9.947], [10.329, 9.98, 5.446], [3.38, 1.358, 6.149], [6.757, 5.049, 8.343], [0.543, 9.401, 10.094], [6.169, 8.656, 5.645], [4.841, 9.188, 7.828], [3.407, 8.863, 11.455], [3.315, 5.131, 12.236], [3.032, 5.545, 5.22], [8.821, 7.913, 5.522], [7.364, 7.682, 6.189], [7.902, 3.769, 6.374], [8.164, 7.122, 10.192], [3.678, 1.76, 10.578], [0.332, 0.782, 6.264], [10.494, 8.426, 7.554], [4.364, 2.007, 9.112], [10.331, 9.633, 8.643], [9.469, 2.91, 8.37], [10.455, 2.414, 10.657], [4.723, 3.605, 8.97], [4.554, 5.967, 9.956], [5.57, 0.887, 9.148], [10.488, 4.592, 6.666], [1.016, 7.548, 5.255], [10.119, 3.646, 9.665], [3.54, 8.05, 5.883], [9.413, 3.357, 6.809], [3.676, 6.362, 11.303], [0.184, 2.914, 13.174], [0.295, 0.471, 7.868], [6.817, 0.668, 14.114], [10.304, 8.426, 5.924], [2.562, 7.458, 10.885], [1.853, 0.997, 5.828], [0.572, 9.423, 11.744], [4.504, 7.653, 12.124], [4.349, 1.266, 12.011], [6.986, 3.425, 14.073], [10.006, 1.874, 12.11], [9.912, 2.078, 5.942], [6.963, 6.157, 5.885], [6.669, 4.891, 10.843], [0.896, 4.514, 9.139], [3.625, 4.202, 5.987], [1.872, 6.428, 7.386], [2.124, 9.58, 12.18], [7.728, 8.373, 9.27], [3.798, 9.516, 10.019], [5.65, 4.844, 9.55], [10.326, 0.312, 12.238], [3.558, 1.579, 7.756], [3.666, 2.724, 5.297], [5.861, 1.94, 12.029], [5.168, 9.804, 9.255], [4.545, 10.132, 12.278], [4.324, 0.111, 5.682], [2.386, 6.914, 5.902], [5.187, 4.408, 6.354], [7.48, 7.823, 7.788], [8.084, 5.718, 11.015], [4.714, 9.126, 6.226], [2.556, 3.998, 7.21], [10.398, 8.206, 12.597], [6.968, 1.987, 13.178], [6.685, 4.808, 14.99], [3.558, 1.924, 13.207], [6.7, 4.818, 6.731], [1.29, 4.928, 7.622], [9.208, 4.695, 10.467], [8.762, 9.609, 9.104], [6.355, 5.875, 23.715], [1.104, 8.629, 21.954], [2.885, 3.534, 18.386], [1.096, 5.901, 21.763], [1.083, 4.967, 18.141], [4.63, 2.471, 18.129], [8.429, 2.139, 12.473], [4.608, 8.631, 21.943], [4.607, 0.656, 21.758], [6.355, 0.625, 23.71], [6.075, 4.297, 16.397], [2.852, 5.876, 23.709], [9.857, 9.749, 22.252], [8.103, 1.912, 23.347], [2.906, 4.336, 16.301], [8.103, 7.161, 23.345], [1.077, 0.89, 19.644], [4.518, 4.969, 18.223], [6.234, 9.12, 16.067], [4.604, 1.914, 23.341], [4.603, 3.38, 21.952], [4.648, 1.01, 19.642], [8.148, 7.922, 18.088], [9.854, 8.314, 23.779], [8.16, 8.659, 14.338], [8.072, 0.936, 19.551], [6.352, 8.316, 23.767], [4.644, 6.265, 19.729], [4.604, 7.166, 23.336], [9.968, 7.34, 19.697], [6.352, 3.066, 23.776], [6.302, 4.827, 20.093], [1.1, 3.377, 21.952], [9.852, 5.872, 23.715], [8.11, 8.626, 21.954], [10.064, 8.636, 17.933], [9.85, 4.496, 22.245], [9.851, 3.064, 23.772], [6.302, 7.388, 19.694], [1.084, 2.334, 18.073], [8.137, 6.406, 19.631], [2.851, 4.497, 22.245], [1.334, 7.529, 17.954], [2.858, 8.315, 23.766], [2.909, 8.842, 18.48], [9.858, 0.623, 23.724], [9.43, 7.128, 13.962], [2.918, 7.368, 19.929], [2.852, 3.065, 23.772], [2.857, 9.748, 22.241], [8.11, 0.65, 21.767], [4.606, 5.901, 21.759], [9.922, 4.842, 20.146], [1.103, 1.912, 23.344], [2.859, 0.624, 23.709], [1.696, 1.647, 15.162], [10.268, 3.71, 16.349], [9.06, 1.692, 15.282], [6.394, 3.626, 18.412], [6.354, 4.497, 22.246], [8.101, 3.372, 21.952], [1.101, 7.163, 23.343], [9.846, 2.066, 19.877], [6.381, 2.101, 19.879], [8.102, 5.9, 21.763], [1.156, 6.233, 19.718], [6.405, 10.044, 20.03], [2.771, 9.998, 20.133], [1.1, 0.654, 21.763], [2.834, 2.021, 19.831], [6.361, 9.749, 22.241], [6.297, 8.91, 18.154], [4.304, 5.862, 16.333], [8.139, 5.005, 18.243], [9.814, 10.029, 19.696], [9.778, 3.644, 18.497], [2.434, 3.646, 13.792], [8.199, 5.373, 15.049], [7.572, 0.015, 17.761], [7.951, 10.327, 15.674], [1.348, 10.161, 17.959], [0.378, 1.328, 16.338], [1.039, 5.921, 16.21], [2.814, 4.75, 20.087], [8.11, 2.499, 18.091], [4.5, 7.492, 17.792], [4.514, 10.082, 18.197], [8.354, 6.089, 12.563], [9.364, 3.668, 14.593], [9.82, 9.967, 16.389], [5.863, 8.655, 13.777], [5.593, 5.983, 14.641], [10.126, 7.326, 16.025], [2.734, 6.818, 15.615], [0.284, 5.376, 14.356]]}, "structure_after_r2SCAN": {"cell_angstrom": [10.5, 10.5, 29.0], "elements": "O O Si O O O O Si O O O Si O O O Si O Si Si O O O O O O O Si O Si Si O O O Si O O Si O Si O Si O O O O Si O O Si O Si O O O O Si O O Si O O Si Si O O Si Si O Si Si O O O O Hf O O O O O O O O O Hf Hf O Hf Hf O O Hf O Hf O O O Hf O Hf Hf O O O O O O Hf Hf O O O Hf Hf O O Hf O Hf O O Hf O O O Hf O O O O Hf Hf O Hf O O O Hf O O O O Hf Hf Zr O O Zr Nd O O Zr O Zr Zr O O O O O Zr O Nd O O O O", "tags": "10001001100001100100101100100110101011111001100111110011100001001111001122121112221222121112211211212121222122111212121122221221111222112111212111111111111111111111111", "positions_angstrom": [[6.389, 9.024, 9.938], [10.329, 9.98, 5.446], [3.38, 1.358, 6.149], [6.757, 5.049, 8.343], [0.593, 9.479, 10.066], [6.169, 8.656, 5.645], [4.841, 9.188, 7.828], [3.376, 8.929, 11.39], [3.372, 5.255, 12.246], [3.032, 5.545, 5.22], [8.821, 7.913, 5.522], [7.364, 7.682, 6.189], [7.902, 3.769, 6.374], [8.141, 7.122, 10.189], [3.632, 1.812, 10.548], [0.332, 0.782, 6.264], [10.494, 8.426, 7.554], [4.354, 2.021, 9.096], [10.331, 9.633, 8.643], [9.469, 2.91, 8.37], [10.564, 2.413, 10.567], [4.723, 3.605, 8.97], [4.563, 6.008, 9.924], [5.569, 0.912, 9.137], [10.488, 4.592, 6.666], [1.016, 7.548, 5.255], [10.147, 3.654, 9.629], [3.54, 8.05, 5.883], [9.413, 3.357, 6.809], [3.699, 6.452, 11.265], [0.281, 3.048, 13.028], [0.295, 0.471, 7.868], [6.817, 0.892, 13.864], [10.304, 8.426, 5.924], [2.553, 7.516, 10.837], [1.853, 0.997, 5.828], [0.591, 9.522, 11.7], [4.5, 7.778, 12.052], [4.429, 1.416, 11.936], [6.993, 3.667, 13.802], [10.078, 1.966, 12.027], [9.912, 2.078, 5.942], [6.963, 6.157, 5.885], [6.653, 4.899, 10.834], [0.911, 4.546, 9.14], [3.625, 4.202, 5.987], [1.872, 6.428, 7.386], [2.137, 9.655, 12.17], [7.716, 8.375, 9.267], [3.77, 9.593, 9.973], [5.639, 4.853, 9.537], [10.339, 0.4, 12.228], [3.558, 1.579, 7.756], [3.666, 2.724, 5.297], [5.947, 2.076, 11.741], [5.166, 9.834, 9.238], [4.564, 10.288, 12.197], [4.324, 0.111, 5.682], [2.386, 6.914, 5.902], [5.187, 4.408, 6.354], [7.48, 7.823, 7.788], [8.084, 5.693, 10.963], [4.714, 9.126, 6.226], [2.556, 3.998, 7.21], [10.389, 8.289, 12.472], [6.998, 2.208, 12.936], [6.691, 5.045, 14.735], [3.836, 2.156, 13.194], [6.7, 4.818, 6.731], [1.29, 4.928, 7.622], [9.196, 4.669, 10.415], [8.774, 9.592, 9.134], [6.33, 6.225, 23.386], [1.079, 8.979, 21.625], [2.855, 3.83, 18.087], [1.071, 6.252, 21.434], [1.067, 5.26, 17.817], [4.59, 2.77, 17.816], [8.507, 2.354, 12.323], [4.583, 8.981, 21.614], [4.582, 1.006, 21.429], [6.33, 0.975, 23.381], [5.989, 4.512, 16.086], [2.827, 6.227, 23.38], [9.832, 10.099, 21.923], [8.078, 2.262, 23.018], [2.874, 4.646, 15.954], [8.078, 7.511, 23.016], [1.055, 1.21, 19.332], [4.471, 5.276, 17.894], [6.217, 9.392, 15.802], [4.579, 2.264, 23.012], [4.578, 3.73, 21.623], [4.619, 1.323, 19.315], [8.128, 8.194, 17.77], [9.829, 8.664, 23.45], [8.127, 8.851, 14.07], [8.05, 1.251, 19.231], [6.327, 8.666, 23.437], [4.623, 6.586, 19.395], [4.579, 7.516, 23.007], [9.948, 7.647, 19.385], [6.327, 3.416, 23.447], [6.266, 5.152, 19.767], [1.075, 3.727, 21.622], [9.826, 6.222, 23.386], [8.085, 8.976, 21.625], [10.045, 8.907, 17.635], [9.824, 4.846, 21.916], [9.826, 3.414, 23.443], [6.284, 7.707, 19.391], [1.089, 2.631, 17.781], [8.113, 6.707, 19.299], [2.826, 4.847, 21.916], [1.327, 7.834, 17.652], [2.833, 8.666, 23.437], [2.893, 9.156, 18.156], [9.833, 0.974, 23.395], [9.38, 7.278, 13.818], [2.905, 7.701, 19.614], [2.827, 3.415, 23.443], [2.832, 10.098, 21.912], [8.085, 1.0, 21.438], [4.58, 6.251, 21.43], [9.9, 5.163, 19.811], [1.078, 2.262, 23.015], [2.834, 0.974, 23.379], [1.762, 1.788, 14.973], [10.245, 3.864, 16.061], [9.065, 1.9, 14.992], [6.364, 3.918, 18.101], [6.329, 4.847, 21.917], [8.076, 3.723, 21.623], [1.076, 7.513, 23.014], [9.82, 2.39, 19.545], [6.352, 2.42, 19.562], [8.077, 6.25, 21.434], [1.141, 6.545, 19.387], [6.38, 10.375, 19.716], [2.759, 10.332, 19.804], [1.075, 1.004, 21.434], [2.816, 2.355, 19.543], [6.336, 10.099, 21.912], [6.284, 9.213, 17.853], [4.321, 6.17, 16.015], [8.096, 5.296, 17.924], [9.795, 10.348, 19.43], [9.741, 3.939, 18.158], [2.454, 3.728, 13.673], [8.204, 5.557, 14.955], [7.607, 0.283, 17.462], [7.972, 10.558, 15.377], [1.306, 10.469, 17.665], [0.374, 1.555, 16.08], [1.098, 6.197, 15.907], [2.791, 5.082, 19.765], [8.067, 2.794, 17.768], [4.501, 7.794, 17.487], [4.499, 10.387, 17.884], [8.416, 6.014, 12.508], [9.345, 3.89, 14.296], [9.838, 10.185, 16.061], [5.872, 8.92, 13.566], [5.671, 6.289, 14.39], [10.101, 7.542, 15.789], [2.759, 7.161, 15.359], [0.289, 5.577, 14.139]]}, "notes_on_the_results": {"known_limit": "Where our DFT code holds a lanthanide's 4f shell in the core, it uses pslibrary's PAW files with an added f projector. That projector was set by agreement with VASP, so a repeat in VASP isn't wholly independent. "}, "run_times": ["melt and quench of 2 cells with the learned potential PET-MAD, 64 runs (167 atoms): 2,151 to 5,577 s each on 4 vCPUs (AMD EPYC, Intel Xeon).", "r²SCAN relaxation in our DFT code, 128 runs (167 atoms): 138 to 775 s each on 16 vCPUs (AMD EPYC, Intel Xeon).", "HSE06 single point in our DFT code, 4 runs (167 atoms): 468 to 963 s each on 16 vCPUs (AMD EPYC, Intel Xeon)."]}